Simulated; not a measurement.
{"formula": "V6CoAs", "space_group": "Pm-3", "property": "Bader charges", "method": {"name": "r²SCAN, with Bader's analysis of the density", "program": "our DFT code", "known_error": "In our tests on over 100 crystals, our DFT code's and VASP's mean charges of an element differed by 0.01 e in the median, and by about 0.3 e at most, in perchlorates, where our DFT code's match a calculation with all the electrons."}, "notes": ["A Bader charge is not an oxidation state: in a salt it's usually smaller, and in an alloy it also counts how the atoms share the space.", "Our own script averages the atoms' charges, and gives any maximum of the density on a bond between two like atoms of a non-metal or metalloid to those atoms.", "Electrons between the atoms, as in an electride, count as an atom's unless the density has a maximum there.", "The remaining notes are on the crystal's structure and ground state.", "r²SCAN puts the magnetic metals Cr, Fe and Co too low in energy beside many of their compounds, so one that has been made can seem unstable, most of all where that element is among its competing phases.", "r²SCAN can give a metal moments that are too large, or that the real one lacks, and can choose the wrong order."], "caution": "The crystal's structure or ground state is in some doubt; see the notes after the results.", "structure": {"cell": {"a": 4.677}, "sites": [["V", "6f", 0.2443, 0, 0.5], ["Co", "1a", 0, 0, 0], ["As", "1b", 0.5, 0.5, 0.5]], "relaxed_in": "r²SCAN", "starting_structure": "a calculated one from the Open Quantum Materials Database"}, "values": {"mean_charges_e": {"V": 0.49, "Co": -1.38, "As": -1.53}, "mean_basin_volumes_Å3": {"V": 11.3, "Co": 15.7, "As": 18.5}}, "ground_state": {"method": "r²SCAN", "program": "our DFT code", "energy_above_hull_meV_per_atom": 62, "magnetic_order": "ferromagnetic", "kind_of_order_is_decided_in_this_method": false}, "notes_on_the_results": {"notes": ["The remaining notes are on the crystal's structure and ground state.", "The magnetic order is undecided, since the lowest states are too close to rank with confidence."]}, "run_times": {"this_property": ["Our DFT code, r²SCAN single point with Bader charges (8 atoms, 864 k-points, spin-polarised): 71 s on 4 vCPUs (AMD EPYC)."]}}